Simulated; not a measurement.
{"material": "BaPdSb2", "space_group": "Cmcm (63)", "method": "Plane-wave PAW DFT in our DFT code, on a perfect, fully ordered crystal, which may really be disordered, or stable only at another pressure or temperature. The main method, r²SCAN, relaxed it at 0 K within its space group, and searched its primitive cell for a lower electronic or magnetic state. Its Fermi surface is in r²SCAN, PBEsol, LAK (the meta-GGA of Lebeda, Aschebrock and Kümmel), HSE06 and r²SCAN with spin–orbit coupling, all from that structure and any moments, with no further search. Spin–orbit coupling is left out unless it's named. The interpolated bands were cut into sheets at a row of energies, for a thermal mean at 295 K, and Chambers's formula was summed over the electrons' semiclassical orbits on them, without magnetic breakdown. Except in any section on phonons, the scattering isn't calculated. Every state is assumed to have either the same mean free path λ or the same relaxation time, whose size then cancels from the weak-field Hall coefficient. In HSE06 and r²SCAN with spin–orbit coupling the sheets are the program's coarser ones, since the run with the usual ones failed. The Hall tensors for assumed scattering in HSE06 and r²SCAN with spin–orbit coupling, at 295 K, and any bands' parts of them, come instead from further runs, in which our own code summed the weak-field limit of Chambers's formula over the sheets' triangles, with no orbits. Those sheets were cut at the usual accuracy, though in HSE06 and r²SCAN with spin–orbit coupling without the program's optional refinement.", "definitions": "The Hall tensor R is that of E = (R B) × J, and is negative for electrons. Its mean is a third of its trace. The Hall density is 1/|eR|, from that mean, and counts the carriers only for a single round pocket. ρλ is the resistivity times an equal path, and its mean is that of the mean conductivity. The Hall mobility is the size of the mean R over the mean resistivity, so in an anisotropic metal it mixes directions. It's left out where the anisotropy is extreme, or puts it above the mobility for every choice of axes. The ballistic conductance is per area of the named plane. x lies along a, y in the plane of a and b, and z at right angles to both.", "tests": "Our tests, as shares of a Hall tensor's largest component (or of 0.5e-10 m³/C, if that is more), for assumed scattering: in the main method, finer meshes and sheets moved about 4,000 metals' tensors at 0 K by a median 0.3%, about one in 100 by over 10%, and the worst by 56%. Our own sum over the triangles stands in for the orbits where the usual sheets failed, where ρλ differs over tenfold between directions, or where the tensors at 0 and 295 K lie very far apart. In PBEsol, VASP with BoltzTraP2 repeated 131 cells of up to 8 atoms within a median 2.5% for equal paths and 5% for equal times, though a tenth were over about 20% off, and the worst 73%. The finer settings moved the mean transverse magnetoresistance at 100 T nm by a median 0.3% of itself and up to 20%, where it's over 0.001%. HSE06's k-mesh is twice as coarse as the others', and neither it nor the phonons' meshes were tested.", "lab_check": "Our Hall coefficients missed their lab check, which was fixed beforehand for equal paths. In 15 nonmagnetic compounds at room temperature, two of them silicides and none an aluminide, the main method's differed from the measured ones by a median 59%, with one sign wrong, and 5 of 14 elements' signs were wrong too. For equal times the compounds' differed by 57%, with no sign wrong. With the phonons' own scattering they differed by 39%, with no sign wrong, in the 14 that gave a value. Most of the measurements are of films or were read off figures, and three doubtful ones were left out. Other studies of three of our worst misses, which we looked for only afterwards, differ from those used by up to tenfold and lie nearer to ours, so these figures may overstate our errors up to twofold.", "doubts": ["Dispersion may matter to its structure, and was left out, so any weakly bound layers or chains may lie too far apart.", "Some of these results are doubtful; see the notes after them."], "with_the_phonons'_scattering": "Its phonons weren't calculated, so its stability is unchecked too.", "Hall_coefficient_at_295_K_for_assumed_scattering_1e-10_m3_C": {"r²SCAN": {"equal_mean_free_paths": {"field along a": -6.07, "field along b": 3.14, "field along c": 22.4, "mean": 6.48}, "equal_relaxation_times": {"field along a": -6.15, "field along b": 2.27, "field along c": 10.4, "mean": 2.17}}, "PBEsol": {"equal_mean_free_paths": {"field along a": -6.6, "field along b": 3.25, "field along c": 21.1, "mean": 5.92}, "equal_relaxation_times": {"field along a": -6.06, "field along b": 2.12, "field along c": 11.1, "mean": 2.38}}, "LAK": {"equal_mean_free_paths": {"field along a": -6.57, "field along b": 3.29, "field along c": 24.2, "mean": 6.97}, "equal_relaxation_times": {"field along a": -6.74, "field along b": 2.67, "field along c": 10.7, "mean": 2.21}}, "HSE06": {"equal_mean_free_paths": {"field along a": -6.69, "field along b": 3.55, "field along c": 27.1, "mean": 8.0}, "equal_relaxation_times": {"field along a": -7.12, "field along b": 2.84, "field along c": 13.6, "mean": 3.12}}, "r²SCAN with spin–orbit coupling": {"equal_mean_free_paths": {"field along a": -8.45, "field along b": 3.6, "field along c": 22.4, "mean": 5.85}, "equal_relaxation_times": {"field along a": -5.02, "field along b": 2.53, "field along c": 10.2, "mean": 2.57}}}, "its_mean_for_equal_paths": {"sign": "All 5 methods with a value have it positive, though they share that assumption.", "range_across_methods_1e-10_m3_C": 2.15, "as_percent_of_their_mean_size": 32.0}, "from_that_mean": {"r²SCAN": {"sign": "as of holes", "Hall_density_1e22_per_cm3": 0.963, "Hall_density_per_atom": 0.274, "Hall_mobility_for_each_nm_of_path_cm2_V_s": 2.29}, "PBEsol": {"sign": "as of holes", "Hall_density_1e22_per_cm3": 1.05, "Hall_density_per_atom": 0.3, "Hall_mobility_for_each_nm_of_path_cm2_V_s": 2.06}, "LAK": {"sign": "as of holes", "Hall_density_1e22_per_cm3": 0.895, "Hall_density_per_atom": 0.255, "Hall_mobility_for_each_nm_of_path_cm2_V_s": 2.42}, "HSE06": {"sign": "as of holes", "Hall_density_1e22_per_cm3": 0.78, "Hall_density_per_atom": 0.222, "Hall_mobility_for_each_nm_of_path_cm2_V_s": 2.68}, "r²SCAN with spin–orbit coupling": {"sign": "as of holes", "Hall_density_1e22_per_cm3": 1.07, "Hall_density_per_atom": 0.304, "Hall_mobility_for_each_nm_of_path_cm2_V_s": 1.94}}, "by_band_in_r²SCAN_for_equal_paths": {"about": "The bands near the Fermi level, upwards in energy, but for those with next to no part. Two that a screw axis sticks together on a face of the zone count as one.", "bands": [{"percent_of_the_conductivity": 56.2, "part_of_the_mean_Hall_coefficient_1e-10_m3_C": 13.5}, {"percent_of_the_conductivity": 43.8, "part_of_the_mean_Hall_coefficient_1e-10_m3_C": -7.03}]}, "magnetoresistance": {"about": "The rise of the resistivity in a field, in % and to no finer than 0.001, for equal paths. It depends only on the field times the path. A mean is over fields and currents along x, y and z. These values have no lab check.", "transverse_mean": {"r²SCAN": {"100 T nm": 3.4, "1000 T nm": 66.0}, "PBEsol": {"100 T nm": 3.5, "1000 T nm": 65.0}, "LAK": {"100 T nm": 3.6, "1000 T nm": 67.0}, "HSE06": {"100 T nm": 3.7, "1000 T nm": 67.0}, "r²SCAN with spin–orbit coupling": {"100 T nm": 3.0, "1000 T nm": 62.0}}, "longitudinal_mean": {"r²SCAN": {"100 T nm": 1.6, "1000 T nm": 23.0}, "PBEsol": {"100 T nm": 1.6, "1000 T nm": 23.0}, "LAK": {"100 T nm": 1.7, "1000 T nm": 25.0}, "HSE06": {"100 T nm": 1.7, "1000 T nm": 24.0}, "r²SCAN with spin–orbit coupling": {"100 T nm": 1.3, "1000 T nm": 22.0}}, "in_r²SCAN_at_100_T_nm": {"field along x": {"current along x": 1.7, "current along y": 4.6, "current along z": 2.7}, "field along y": {"current along x": 4.2, "current along y": 1.9, "current along z": 2.8}, "field along z": {"current along x": 3.5, "current along y": 2.6, "current along z": 1.1}}}, "Fermi_surface": {"r²SCAN": {"rho_lambda_1e-16_ohm_m2": {"along a": 25.1, "along b": 69.7, "along c": 19.4, "mean": 28.4}, "mean_speed_1e5_m_s": 7.14, "ballistic_conductance_1e15_S_m2": {"(001)": 0.329, "(100)": 0.269, "(010)": 0.141, "(110)": 0.264, "(101)": 0.317, "(011)": 0.322, "(111)": 0.313}}, "PBEsol": {"rho_lambda_1e-16_ohm_m2": {"along a": 26.3, "along b": 64.6, "along c": 19.6, "mean": 28.7}, "mean_speed_1e5_m_s": 6.82, "ballistic_conductance_1e15_S_m2": {"(001)": 0.323, "(100)": 0.261, "(010)": 0.149, "(110)": 0.256, "(101)": 0.311, "(011)": 0.317, "(111)": 0.307}}, "LAK": {"rho_lambda_1e-16_ohm_m2": {"along a": 25.6, "along b": 72.4, "along c": 19.5, "mean": 28.8}, "mean_speed_1e5_m_s": 7.17, "ballistic_conductance_1e15_S_m2": {"(001)": 0.326, "(100)": 0.264, "(010)": 0.137, "(110)": 0.259, "(101)": 0.312, "(011)": 0.319, "(111)": 0.307}}, "HSE06": {"rho_lambda_1e-16_ohm_m2": {"along a": 27.1, "along b": 73.3, "along c": 20.0, "mean": 29.8}, "mean_speed_1e5_m_s": 8.05, "ballistic_conductance_1e15_S_m2": {"(001)": 0.316, "(100)": 0.252, "(010)": 0.135, "(110)": 0.247, "(101)": 0.301, "(011)": 0.31, "(111)": 0.297}}, "r²SCAN with spin–orbit coupling": {"rho_lambda_1e-16_ohm_m2": {"along a": 26.4, "along b": 74.9, "along c": 20.6, "mean": 30.1}, "mean_speed_1e5_m_s": 6.62, "ballistic_conductance_1e15_S_m2": {"(001)": 0.309, "(100)": 0.257, "(010)": 0.132, "(110)": 0.251, "(101)": 0.298, "(011)": 0.303, "(111)": 0.294}}}, "at_0_K": {"Hall_coefficient_1e-10_m3_C": {"r²SCAN": {"equal_mean_free_paths": {"field along a": -2.38, "field along b": 3.43, "field along c": 27.4, "mean": 9.48}, "equal_relaxation_times": {"field along a": -5.25, "field along b": 2.22, "field along c": 11.8, "mean": 2.91}}}, "largest_change_of_a_component_with_finer_meshes_and_sheets_in_r²SCAN": {"equal_mean_free_paths": {"1e-10_m3_C": 0.01, "percent_of_the_largest_component": 0.0}, "equal_relaxation_times": {"1e-10_m3_C": 0.027, "percent_of_the_largest_component": 0.2}}}, "copper_calculated_likewise": {"Hall_coefficient_at_295_K_1e-10_m3_C": {"with_the_phonons'_scattering": {"r²SCAN": -0.399, "PBEsol": -0.389, "RPBE": -0.477}, "equal_mean_free_paths": {"r²SCAN": -0.357, "PBEsol": -0.358, "LAK": -0.35, "HSE06": -0.375}, "equal_relaxation_times": {"r²SCAN": -0.452, "PBEsol": -0.453, "LAK": -0.444, "HSE06": -0.472}}, "transverse_magnetoresistance_at_100_T_nm_percent": {"r²SCAN": 0.027, "PBEsol": 0.027, "LAK": 0.027, "HSE06": 0.028}}, "structure_in_r²SCAN": {"conventional_cell": {"lengths_A": [4.9421, 18.6433, 4.9464], "angles_deg": [90.0, 90.0, 90.0]}, "primitive_vectors_A": [[2.471, -9.3217, 0.0], [2.471, 9.3217, 0.0], [0.0, 0.0, 4.9464]], "fractional_sites": [["Ba", 0.8933, 0.1067, 0.25], ["Ba", 0.1067, 0.8933, 0.75], ["Pd", 0.6871, 0.3129, 0.25], ["Pd", 0.3129, 0.6871, 0.75], ["Sb", 0.5429, 0.4571, 0.25], ["Sb", 0.4571, 0.5429, 0.75], ["Sb", 0.2505, 0.7495, 0.25], ["Sb", 0.7495, 0.2505, 0.75]]}, "notes_on_the_results": {"doubts": ["In r²SCAN its ρλ differs 3.6-fold between directions, so a polycrystal's Hall coefficient can lie far from this mean."]}, "run_times": ["r²SCAN relaxation of the crystal, with a search for lower electronic states, in our DFT code (8 atoms): 280 s on 32 vCPUs (AMD EPYC 9755).", "r²SCAN Fermi sheets at 295 K, with their orbits in a magnetic field, in our DFT code (8 atoms): 259 s on 16 vCPUs (AMD EPYC).", "r²SCAN Fermi sheets at 0 K, with their orbits in a magnetic field, in our DFT code, 2 runs (8 atoms): 74 to 173 s each on 16 vCPUs (Intel Xeon).", "PBEsol Fermi sheets at 295 K, with their orbits in a magnetic field, in our DFT code (8 atoms): 195 s on 16 vCPUs (Intel Xeon).", "LAK Fermi sheets at 295 K, with their orbits in a magnetic field, in our DFT code (8 atoms): 426 s on 16 vCPUs (Intel Xeon).", "HSE06 Fermi sheets at 295 K, with their orbits in a magnetic field, in our DFT code, in which at least one calculation stopped for want of memory: 478 s on 16 vCPUs (Intel Xeon).", "HSE06 Fermi sheets at 295 K, with their orbits in a magnetic field, in our DFT code (8 atoms): 56 s on 16 vCPUs (AMD EPYC).", "r²SCAN with spin–orbit coupling Fermi sheets at 295 K, with their orbits in a magnetic field, in our DFT code, in which at least one calculation stopped for want of memory: 254 s on 16 vCPUs (AMD EPYC).", "r²SCAN with spin–orbit coupling Fermi sheets at 295 K, with their orbits in a magnetic field, in our DFT code (8 atoms): 136 s on 16 vCPUs (AMD EPYC).", "HSE06 Fermi sheets at 295 K, for the sum over their triangles, in our DFT code (8 atoms): 92 s on 16 vCPUs (AMD EPYC).", "r²SCAN with spin–orbit coupling Fermi sheets at 295 K, for the sum over their triangles, in our DFT code (8 atoms): 564 s on 16 vCPUs (Intel Xeon)."]}